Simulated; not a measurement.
{"formula": "Cs3PrY2Se6", "space_group": "C2/m", "property": "refractive index and optical absorption", "method": {"name": "r²SCAN+rVV10 by independent particles, moved to HSE06's gap, without excitons, local fields, phonons or spin–orbit coupling", "program": "our DFT code", "known_error": "We have no test with 4f electrons held in the core, and in our tests on 54 other crystals with direct gaps over 1.2 eV, it missed the refractive index measured below the gap by 3% on average."}, "notes": ["The 4f electrons of Pr are held in the core, so every transition from or to them is missing, and the real crystal can absorb light below these onsets.", "The onsets share the error of HSE06's gap. In our tests on six semiconductors with 4f electrons in the core, HSE06's gap was narrower than the measured one, mostly an edge of absorption, by 0.35 eV on average and by up to 0.6.", "Coordinates of k are in the reciprocal axes of the conventional cell.", "The remaining notes are on the crystal's structure and ground state.", "Pr is calculated as trivalent, with its 4f electrons held in the core, so their moment and levels are left out. Its PAW file is pslibrary's, regenerated with an added f projector that was set by agreement with VASP.", "The gap in r²SCAN+rVV10 is usually too narrow, but the 4f levels that are left out, above all Pr's and Tb's, can really lie inside a wide gap, and make the real one narrower still."], "structure": {"cell": {"a": 7.4, "b": 12.816, "c": 8.684, "beta": 106.51}, "sites": [["Cs", "2a", 0, 0, 0], ["Cs", "4g", 0, 0.3359, 0], ["Pr", "2d", 0, 0.5, 0.5], ["Y", "4h", 0, 0.1669, 0.5], ["Se", "4i", 0.2197, 0, 0.6884], ["Se", "8j", 0.2348, 0.3284, 0.6895]], "relaxed_in": "r²SCAN+rVV10", "starting_structure": "a calculated one from the Alexandria database"}, "values": {"refractive_index_at_long_wavelengths": 2.27, "electronic_permittivity": 5.16, "refractive_index_at_589_nm": 2.42, "refractive_index_at_589_nm_by_polarisation": {"perpendicular to the ab plane": 2.35, "along b": 2.45, "along a": 2.45}, "birefringence_at_long_wavelengths": 0.074, "birefringence_at_589_nm": 0.104, "abbe_number": 11, "onset_of_direct_absorption_at_1_per_μm_eV": 3.25, "onset_above_band_gap_eV": 0.64, "onset_of_direct_absorption_at_10_per_μm_eV": 3.35, "direct_absorption_at_589_nm_per_μm": 0, "efficiency_of_an_ideal_solar_cell_0.5_μm_thick_by_direct_absorption_percent": 2.2}, "ground_state": {"method": "r²SCAN+rVV10", "program": "our DFT code", "energy_above_hull_meV_per_atom": 4, "magnetic_order_without_4f_moments": "none"}, "notes_on_the_results": {"notes": ["Every transition is moved up by 0.52 eV, which makes the least direct gap 3.01 eV, as in HSE06. The band gap in HSE06 is 2.61 eV, and without phonons nothing is absorbed between the two.", "The transition across r²SCAN+rVV10's least direct gap, at a point near k = (0.49, 0.35, −0.49), is weak: its Kane energy 2|p|²/m is 0.02 eV, as a mean over polarisations. The first transition at that point whose mean Kane energy is 1 eV or more lies 0.32 eV higher.", "The polarisations' onsets lie close together: their spread, from where one reaches 1 per μm to where all do, is 0.01 eV.", "Up to 10 eV, the mean ε₂, smoothed by 0.1 eV, has peaks of 7.1 at 4.0 eV and 8.9 at 6.9 eV.", "Sunlight (AM1.5G) offers 4.9 mA/cm² above the band gap of 2.61 eV, of which a film 500 nm thick on a mirror, with no reflection at its front, absorbs 1.1 by direct transitions. With only the radiative loss of a perfect absorber with that gap, a film's efficiency would be 2.2%. With so indirect a gap a real film also absorbs with a phonon's help, as silicon does, and could be far more efficient."]}, "run_times": {"this_property": ["Our DFT code, HSE06 single point with band energies (12 atoms, 3×3×3 k-mesh, bands at 6 k-points): 2.6 min on 16 vCPUs (Intel Xeon).", "Our DFT code, r²SCAN+rVV10 single point with independent-particle optics (12 atoms, 48 k-points, 162 bands, k·p interpolation between the k-points): 63 s on 4 vCPUs (AMD EPYC).", "Our DFT code, r²SCAN+rVV10 single point with independent-particle optics (12 atoms, 48 k-points, 1 k-point for the optics, 39 empty bands): 26 s on 4 vCPUs (AMD EPYC).", "Together these used 47 vCPU-minutes."]}}